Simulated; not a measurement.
{"material": "amorphous SiO₂/largely crystalline HfO₂ with an oxide layer of 75% Al and 25% P", "family": "dipole layers between amorphous silica and largely crystalline hafnia", "design": {"dopant": "Al", "codopant": "P", "share": 25}, "added_cations_1e14_per_cm2": {"Al": 5.44, "P": 1.81}, "method": "Learned potentials made this structure. NEP89 quenched the two films, and PET-MAD relaxed them, and then, with every mass set to 25 u, melted the middle of the stack at 5000 K, held it at 3200 K for 4.5 ps, cooled it to 1400 K in 9 ps and then to 100 K, and relaxed it. r²SCAN at 500 eV (PAW, Γ point, dipole correction) then relaxed it for up to 12 steps, towards 0.12 eV/Å. Atoms tagged 0 stayed where the potentials put them, and those tagged 2 moved as one body. The undoped stacks' and crystalline oxides' values were calculated beforehand in the DFT code, with the same PAW files. A threshold shift is the vacuum step of a blank, which is the same stack with a layer of HfO₂, less this stack's. In trials with P alone, no chain of bonds joined the silica to the hafnia in 3 of 16 cells. The shift of such a cell is that of two separate faces with the oxide between them, and not of a bonded gate stack.", "check_against_measurements": "This method missed its check: for six elements, differences between mean shifts were 0.32 V off, where 0.25 was allowed and predicting no change gives 0.44. That supports a large change's direction, and not its size. The other quantities are unchecked. Measured with Al alone, in other stacks: +40 mV for each 10¹⁴/cm² (Suarez-Segovia et al., IEEE Electron Device Letters), and +0.12 V for 0.56 nm of its oxide (Zheng et al., IEEE Transactions on Electron Devices, 2022). No measured shift was compared for P.", "limits": "There is no silicon channel, gate metal or fixed charge, and the layer was put at the interface by hand. The potentials have no explicit long-range electrostatics. PET-MAD's energies favour large dipoles more than r²SCAN's do, so it probably exaggerates differences between layers. The slab's free faces can set its gap. The melt's height is fixed by an assumed volume for each oxide, which the added thickness mostly repeats.", "note": "This is one small glass. Its step scatters from glass to glass by 0.6 to 1.2 V, depending on the layer, so only the mean of many is a prediction. A state's shares are as the DFT code divides it among the atoms, and another division would give other shares.", "zero_of_the_shifts": "The blank only adds HfO₂ to HfO₂, which should shift nothing, yet its vacuum step lies 0.26 ± 0.05 V from that of the stack with no layer, for an unknown cause. So the zero of these shifts is unsure by about that much, and those from the blank were mostly more negative than the measured ones.", "threshold_shift_of_all_cells_V": {"mean": 0.041, "standard_error": 0.094, "cells": 127, "mean_from_the_stack_with_no_layer": 0.302}, "r2SCAN": {"vacuum_step_hafnia_less_silica_eV": -0.038, "slab_gap_eV": 3.969, "highest_filled_state_shares": {"Si": 0.0, "O": 0.95, "Hf": 0.05, "P": 0.0, "Al": 0.0}, "lowest_empty_state_shares": {"Si": 0.01, "O": 0.42, "Hf": 0.55, "P": 0.0, "Al": 0.01}, "threshold_shift_V": -1.229, "largest_force_left_eV_per_angstrom": 0.087, "dopants": {"Al": {"effective_coordination_number": 3.95, "oxygen_bond_angstrom": 1.776, "share_of_its_oxygens_on_Si": 0.52, "share_of_its_oxygens_on_Hf": 0.35}, "P": {"effective_coordination_number": 3.98, "oxygen_bond_angstrom": 1.539, "share_of_its_oxygens_on_Si": 0.0, "share_of_its_oxygens_on_Hf": 0.5}}, "Si_O_Si_bridges": 43, "oxygens_on_one_Si": 10, "O_O_bonds": 0}, "structure_from_the_learned_potentials": {"cell_angstrom": [10.5, 10.5, 29.0], "elements": "Si O Si O O O O O O Si O O Si O O O Si O O O Si O O O Si O O O O O Si O Si Si Si Si Si Si O O O O O Si Si O O O Si O O Si O Si Si O O Si O Si O O O O Si O O O O O Si O O O O Hf O O O O Hf O O Hf O Hf Hf O O O O O Hf O Hf O Hf O Hf Hf Hf O Hf O Hf O Hf O Hf O O Hf O O Hf O Hf O O O O O O Hf Hf Hf Hf O O O O Hf O O O O O O O O O Hf O O P Al O O Al P O O Al Al O O O O O O O Al O Al O O", "tags": "1101011001111011100000001111101011110001110010010010100110011011100100011222211212221212111121121112121222112221121122111211122112222222111122121111111111111111111111", "positions_angstrom": [[8.754, 3.974, 13.144], [7.836, 0.279, 12.66], [9.562, 9.841, 6.573], [6.373, 4.536, 15.256], [8.583, 8.67, 5.965], [9.868, 3.635, 11.949], [2.862, 0.173, 12.736], [3.155, 3.699, 8.128], [9.185, 4.072, 5.868], [3.26, 5.062, 11.629], [3.16, 10.484, 10.202], [0.449, 9.599, 11.486], [8.004, 8.291, 9.681], [2.905, 9.26, 7.861], [2.801, 8.434, 14.265], [5.956, 3.578, 10.11], [2.995, 9.063, 9.449], [1.441, 1.63, 7.564], [7.373, 2.01, 6.048], [2.531, 6.176, 7.578], [7.741, 3.559, 6.499], [5.068, 5.57, 7.858], [2.299, 7.861, 5.638], [6.284, 1.317, 8.319], [1.172, 0.136, 12.466], [1.097, 2.988, 9.822], [8.086, 9.838, 10.103], [4.73, 4.504, 12.348], [5.749, 10.13, 11.107], [8.574, 0.166, 7.59], [5.442, 8.451, 10.954], [7.752, 3.458, 8.155], [3.808, 7.378, 13.416], [6.894, 2.566, 9.225], [5.84, 3.348, 11.744], [7.376, 0.309, 11.155], [7.122, 0.737, 7.063], [2.515, 6.272, 5.96], [0.587, 4.054, 7.584], [0.195, 6.975, 11.895], [5.025, 1.976, 11.953], [3.491, 5.384, 10.052], [2.121, 0.061, 5.66], [1.067, 1.28, 5.995], [9.669, 6.952, 13.203], [4.037, 5.784, 5.484], [10.129, 0.573, 5.661], [1.747, 8.114, 9.935], [3.575, 5.255, 8.412], [0.416, 9.106, 7.085], [7.221, 3.57, 12.577], [7.108, 8.424, 6.664], [8.638, 8.16, 13.046], [5.492, 5.781, 6.298], [1.964, 9.177, 6.535], [6.838, 7.687, 10.693], [4.396, 8.244, 9.748], [1.657, 3.068, 8.3], [7.347, 8.009, 8.224], [0.805, 3.111, 11.415], [9.554, 7.843, 9.795], [6.373, 9.893, 6.505], [2.914, 6.4, 12.457], [2.094, 3.988, 11.924], [0.353, 8.119, 10.775], [0.985, 2.749, 5.286], [1.237, 5.369, 5.412], [7.586, 1.766, 10.475], [6.233, 7.219, 6.032], [6.572, 4.59, 5.972], [0.334, 4.105, 5.983], [4.709, 8.222, 12.361], [9.451, 10.146, 17.781], [2.38, 8.128, 21.894], [0.616, 3.195, 23.709], [4.128, 7.014, 22.18], [5.874, 5.608, 21.695], [2.31, 2.047, 18.329], [4.126, 1.365, 20.105], [7.633, 0.388, 23.646], [5.706, 2.365, 19.156], [4.124, 3.199, 23.707], [0.623, 0.386, 23.651], [4.122, 1.763, 22.182], [9.17, 7.694, 18.346], [0.628, 7.012, 22.187], [9.53, 5.838, 19.335], [7.62, 3.197, 23.705], [6.512, 4.056, 18.453], [0.778, 1.931, 20.124], [0.501, 10.096, 19.586], [8.868, 4.767, 17.348], [9.371, 4.347, 23.282], [9.924, 1.993, 17.125], [5.634, 5.482, 19.652], [2.367, 0.351, 21.697], [9.592, 1.19, 19.129], [0.727, 6.274, 17.717], [7.004, 5.453, 16.8], [2.37, 4.346, 23.282], [2.4, 0.406, 19.605], [5.872, 2.879, 21.887], [0.516, 8.41, 18.523], [4.121, 5.638, 23.648], [0.618, 1.761, 22.18], [4.135, 8.446, 23.709], [7.813, 8.902, 17.282], [0.487, 7.124, 20.069], [5.873, 4.348, 23.276], [7.628, 8.447, 23.707], [5.879, 8.131, 21.885], [4.642, 8.147, 18.343], [0.397, 4.377, 19.542], [9.371, 5.607, 21.701], [2.156, 3.616, 19.674], [5.38, 6.328, 17.782], [9.381, 9.599, 23.278], [9.382, 8.129, 21.893], [4.306, 3.908, 19.837], [7.489, 7.294, 16.269], [7.713, 1.676, 19.707], [0.633, 8.444, 23.714], [0.842, 4.274, 16.118], [3.263, 2.463, 16.516], [10.472, 0.207, 15.988], [7.624, 1.763, 22.176], [5.881, 9.596, 23.277], [6.378, 8.897, 18.674], [2.836, 9.173, 18.715], [5.876, 0.354, 21.695], [7.619, 5.64, 23.654], [7.628, 7.014, 22.181], [4.125, 0.388, 23.65], [2.37, 2.875, 21.897], [9.377, 0.354, 21.69], [2.365, 5.603, 21.699], [0.842, 10.29, 14.027], [4.421, 0.332, 15.013], [4.297, 7.0, 20.017], [0.969, 8.934, 16.478], [0.622, 5.636, 23.659], [2.38, 9.597, 23.282], [4.908, 1.979, 17.444], [9.37, 2.881, 21.888], [1.624, 5.352, 16.889], [2.749, 10.347, 14.538], [0.86, 1.624, 12.028], [8.842, 9.889, 15.301], [4.876, 4.749, 14.424], [5.48, 9.839, 15.579], [9.138, 3.335, 14.597], [2.056, 0.978, 15.79], [7.918, 9.487, 13.852], [4.153, 0.556, 11.519], [8.804, 5.58, 13.242], [4.657, 8.79, 16.364], [2.64, 4.526, 17.735], [6.521, 10.444, 16.506], [3.712, 3.64, 15.046], [4.655, 6.462, 14.372], [0.111, 7.057, 14.493], [1.462, 7.691, 15.28], [7.586, 6.164, 19.913], [9.692, 3.604, 16.271], [2.374, 6.327, 15.973], [6.225, 9.23, 14.381]]}, "structure_after_r2SCAN": {"cell_angstrom": [10.5, 10.5, 29.0], "elements": "Si O Si O O O O O O Si O O Si O O O Si O O O Si O O O Si O O O O O Si O Si Si Si Si Si Si O O O O O Si Si O O O Si O O Si O Si Si O O Si O Si O O O O Si O O O O O Si O O O O Hf O O O O Hf O O Hf O Hf Hf O O O O O Hf O Hf O Hf O Hf Hf Hf O Hf O Hf O Hf O Hf O O Hf O O Hf O Hf O O O O O O Hf Hf Hf Hf O O O O Hf O O O O O O O O O Hf O O P Al O O Al P O O Al Al O O O O O O O Al O Al O O", "tags": "1101011001111011100000001111101011110001110010010010100110011011100100011222211212221212111121121112121222112221121122111211122112222222111122121111111111111111111111", "positions_angstrom": [[8.794, 3.974, 13.041], [7.99, 0.312, 12.573], [9.562, 9.841, 6.573], [6.532, 4.5, 15.023], [8.583, 8.67, 5.965], [9.901, 3.652, 11.841], [2.912, 0.164, 12.654], [3.155, 3.699, 8.128], [9.185, 4.072, 5.868], [3.294, 5.043, 11.606], [3.267, 10.459, 10.161], [0.512, 9.616, 11.341], [8.075, 8.276, 9.654], [2.905, 9.26, 7.861], [2.884, 8.404, 14.144], [5.941, 3.552, 10.061], [3.082, 9.037, 9.428], [1.441, 1.63, 7.564], [7.373, 2.01, 6.048], [2.531, 6.176, 7.578], [7.741, 3.559, 6.499], [5.068, 5.57, 7.858], [2.299, 7.861, 5.638], [6.284, 1.317, 8.319], [1.227, 0.116, 12.372], [1.124, 2.959, 9.81], [8.176, 9.828, 10.048], [4.783, 4.506, 12.265], [5.856, 10.136, 11.047], [8.574, 0.166, 7.59], [5.527, 8.465, 10.872], [7.752, 3.458, 8.155], [3.908, 7.374, 13.319], [6.904, 2.558, 9.207], [5.87, 3.336, 11.694], [7.477, 0.313, 11.091], [7.122, 0.737, 7.063], [2.515, 6.272, 5.96], [0.587, 4.054, 7.584], [0.262, 6.964, 11.813], [5.081, 1.958, 11.921], [3.495, 5.398, 10.035], [2.121, 0.061, 5.66], [1.067, 1.28, 5.995], [9.711, 6.938, 13.101], [4.037, 5.784, 5.484], [10.129, 0.573, 5.661], [1.857, 8.067, 9.92], [3.575, 5.255, 8.412], [0.416, 9.106, 7.085], [7.273, 3.562, 12.466], [7.108, 8.424, 6.664], [8.713, 8.165, 12.887], [5.492, 5.781, 6.298], [1.964, 9.177, 6.535], [6.918, 7.68, 10.678], [4.514, 8.248, 9.637], [1.657, 3.068, 8.3], [7.347, 8.009, 8.224], [0.844, 3.099, 11.396], [9.628, 7.828, 9.709], [6.373, 9.893, 6.505], [2.965, 6.373, 12.44], [2.135, 3.968, 11.897], [0.427, 8.107, 10.697], [0.985, 2.749, 5.286], [1.237, 5.369, 5.412], [7.658, 1.77, 10.41], [6.233, 7.219, 6.032], [6.572, 4.59, 5.972], [0.334, 4.105, 5.983], [4.692, 8.274, 12.221], [9.614, 10.085, 17.622], [2.646, 8.001, 21.588], [0.883, 3.067, 23.403], [4.394, 6.887, 21.875], [6.14, 5.48, 21.389], [2.586, 1.963, 18.047], [4.394, 1.245, 19.794], [7.899, 0.26, 23.34], [5.954, 2.283, 18.875], [4.39, 3.071, 23.402], [0.889, 0.258, 23.346], [4.388, 1.636, 21.877], [9.427, 7.608, 18.061], [0.894, 6.884, 21.882], [9.766, 5.738, 19.029], [7.886, 3.07, 23.399], [6.781, 3.973, 18.17], [1.047, 1.83, 19.823], [0.768, 9.984, 19.356], [9.107, 4.741, 17.118], [9.637, 4.22, 22.976], [10.096, 1.929, 16.939], [5.887, 5.376, 19.362], [2.633, 0.224, 21.391], [9.808, 1.049, 19.003], [0.989, 6.2, 17.411], [7.233, 5.404, 16.537], [2.636, 4.219, 22.976], [2.659, 0.313, 19.311], [6.138, 2.752, 21.581], [0.781, 8.314, 18.308], [4.387, 5.511, 23.343], [0.884, 1.634, 21.874], [4.401, 8.319, 23.403], [8.03, 8.814, 17.057], [0.757, 6.987, 19.78], [6.14, 4.221, 22.97], [7.894, 8.32, 23.401], [6.145, 8.004, 21.58], [4.854, 8.029, 18.083], [0.656, 4.285, 19.231], [9.638, 5.48, 21.396], [2.408, 3.535, 19.392], [5.592, 6.224, 17.485], [9.648, 9.472, 22.972], [9.648, 8.002, 21.588], [4.568, 3.8, 19.547], [7.689, 7.249, 15.985], [7.937, 1.601, 19.509], [0.899, 8.317, 23.409], [1.04, 4.151, 15.869], [3.495, 2.349, 16.236], [10.601, 0.168, 15.85], [7.89, 1.636, 21.87], [6.147, 9.469, 22.972], [6.576, 8.781, 18.424], [3.056, 9.058, 18.439], [6.142, 0.227, 21.389], [7.886, 5.512, 23.348], [7.894, 6.887, 21.876], [4.391, 0.26, 23.345], [2.636, 2.748, 21.591], [9.643, 0.227, 21.385], [2.631, 5.476, 21.393], [0.882, 10.188, 13.891], [4.486, 0.337, 14.94], [4.54, 6.88, 19.731], [1.148, 8.89, 16.281], [0.888, 5.509, 23.353], [2.646, 9.469, 22.977], [5.156, 1.968, 17.153], [9.637, 2.754, 21.583], [1.849, 5.238, 16.591], [2.818, 10.269, 14.434], [0.887, 1.62, 12.016], [8.948, 9.826, 15.178], [5.005, 4.783, 14.288], [5.603, 9.833, 15.417], [9.228, 3.308, 14.456], [2.115, 0.95, 15.583], [8.026, 9.488, 13.726], [4.239, 0.525, 11.49], [8.825, 5.583, 13.124], [4.808, 8.723, 16.126], [2.886, 4.446, 17.435], [6.656, 10.4, 16.338], [3.853, 3.633, 14.823], [4.877, 6.502, 14.191], [0.138, 7.021, 14.398], [1.548, 7.603, 15.121], [7.835, 6.077, 19.612], [9.89, 3.523, 16.095], [2.541, 6.201, 15.611], [6.302, 9.312, 14.151]]}, "run_times": ["melt and quench of 2 cells with the learned potential PET-MAD, 64 runs (166 atoms): 2,057 to 5,194 s each on 4 vCPUs (AMD EPYC, Intel Xeon).", "r²SCAN relaxation, 127 runs (166 atoms): 99 to 726 s each on 16 vCPUs (AMD EPYC, Intel Xeon).", "HSE06 single point, 4 runs (166 atoms): 439 to 823 s each on 16 vCPUs (AMD EPYC, Intel Xeon)."]}